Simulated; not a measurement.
{"fragment": "OH", "formula": "HO", "covered_by": "(CH3)3CN*, 3 in the cell, or 1.7 a nm²", "face": "Mo(110)", "about": "Part of a network of reactions for the thermal atomic layer deposition of Mo on itself. The slab was cut from the crystal at rev-vdW-DF2's lattice (a = 3.149 Å), and is 6.7 Å thick, with its lowest 50% of atoms held. In rev-vdW-DF2's tests of this slab with Cl, CO and an adatom, a finer k-mesh than the energies' moved an energy of adsorption by up to 0.03 eV (1.5%), a wider cell (where the site was the same) by 0.02 eV (0.8%), and more held layers by 0.02 eV (0.9%), where the percentages are of those energies' mean size. ", "method": "Plane-wave PAW DFT in our DFT code. rev-vdW-DF2 made the structures and vibrations, from starts that learned potentials proposed, and r²SCAN+rVV10, optB88-vdW and RPBE are single points on those structures. optB88-vdW is close kin to rev-vdW-DF2, so their agreement shows little. RPBE has no dispersion, so it binds large fragments too weakly, to the slab and to each other. A star marks what is adsorbed. Energies are electronic, with no zero-point energy unless they say so. PET-MAD ran with D3 dispersion. The slab is Mo100, with its lowest 50 atoms held, in a cell of 1.75 nm² by 25 Å, with a dipole correction. Its k-mesh is 2×2 shifted for structures and 3×3 for energies, which are extrapolated from a Gaussian smearing of 0.2 eV. Each energy had a search for lower electronic states. rev-vdW-DF2's also tested for a magnet, and the other methods have spin only where it found one. In a bond or a structure the slab's atoms are marked (s) and the layer's (l), and z is from the slab's highest atom under the layer alone. Atoms count as bonded within 1.22 times the sum of their covalent radii plus 0.1 Å, and hollows of different stacking aren't told apart. Wavenumbers are with the slab held still, so by the reduced mass the stretch of a bond to one of its atoms is too low, by up to about half where that atom is much the lighter. The layer is held still too, so the stretch of a heavy atom's bond to one of its light atoms can be several times too low. The layer's copies are spectators, and whatever the equation names is added to them. Every structure has that same count, which stay whole on the slab but are arranged anew, and its energy is taken against the layer alone, as its own search arranged it, which needn't be the lowest way. What is added can squeeze the spectators into the rest of a small cell, which can cost more than on a wide face at this coverage. Only a metal atom that is added, bare or in a complex, may bond to spectators, and not if one of its ligands is their like. Any other bond to one counts as another species, and so as another step. Whether such a layer would form, or last at a process's temperature, isn't tested here.", "the_layer_alone_in_rev-vdW-DF2": {"copies_by_their_bonds": {"N to 3 Mo": 3}}, "known_errors": ["Against 9 binding energies of H, O and small molecules on Ru, Rh and Ir, derived from measurements, the mean absolute error was 0.33 eV (29% of the mean size) in rev-vdW-DF2, 0.49 (43%) in r²SCAN+rVV10, 0.33 (29%) in optB88-vdW and 0.29 (25%) in RPBE. In rev-vdW-DF2, all of them were too strong. RPBE's error is mostly that of NH₃ and two alkanes, which it binds too weakly or not at all. In rev-vdW-DF2, 7 differences between them of over 0.2 eV (0.61 on average) were 25% off, and 100% had the right sign. So rev-vdW-DF2 missed our pass mark (0.2 eV and 25%, with differences under 50% off and 85% right in sign). Trends between faces are barely tested. No measured case had a halogen, a precursor or a large ligand, or was on Mo or a compound.", "That check is of clean faces. Among spectators only two values were checked, water's binding among O on Ru and CO's barrier to burning among O on Rh (with 0.44 of a layer, against the measured 0.5), and the mean absolute error was 0.18 eV (20% of the mean size) in rev-vdW-DF2, 0.33 (37%) in r²SCAN+rVV10, 0.18 (21%) in optB88-vdW and 0.27 (30%) in RPBE. These are too few for a pass.", "A lower arrangement may exist. A fragment that is no step's reactant has seldom had such a start.", "Of 161 random states and tops on covered faces, a search twice as long from another seed found one lower by over 0.1 eV for 29 (18%), by 1.12 eV at most, and only a higher one for 25. It found one for 1 of the 2 that had none.", "In 14 random cases with no spin in the narrower cells, VASP's r²SCAN+rVV10 gave the saddles' heights over their two ends within 0.008 eV of this program's on average (1.0% of their mean size), and 0.04 eV at worst."], "search": "The learned potential PET-MAD relaxed 73 starts, and then 32 changes to the lowest. Some were set aside, as a spectator broke up (6 starts). Another learned potential relaxed the lowest again. DFT relaxed 4 of the proposed structures.", "reaction": "H2O(g) → OH* + 0.5 H2(g)", "its_energy_eV": {"covered": {"rev-vdW-DF2": -1.4, "r²SCAN+rVV10": -1.55, "optB88-vdW": -1.46, "RPBE": -0.86, "range": "0.69 eV, 52% of their mean size (0.15 eV without RPBE)", "signs": "agree"}, "clean": {"rev-vdW-DF2": -1.41, "r²SCAN+rVV10": -1.56, "optB88-vdW": -1.47, "RPBE": -0.88}}, "rise_from_the_clean_face_eV": {"rev-vdW-DF2": 0.01, "r²SCAN+rVV10": 0.01, "optB88-vdW": 0.01, "RPBE": 0.02, "range": "0.01 eV, of values near zero (0.00 eV without RPBE)", "signs": "too near zero to tell"}, "in_rev-vdW-DF2": {"bonded": "O to 3 Mo", "bonded_on_the_clean_face": "O to 3 Mo", "bonds_to_the_slab_Å": {"O1–Mo(s)": [2.15, 2.23, 2.24]}, "own_bonds_Å": {"O1–H2": 0.97}, "bader_charge_e": -0.65, "bader_charges_e": {"O1": -1.22, "H2": 0.58}, "work_function_eV": {"the_layer_alone": 3.92, "with_it": 3.75}, "wavenumbers_cm-1": "246 255 403 533 573 3632", "to_the_nearest_spectators_Å": ["H2–H(l) 3.11", "O1–H(l) 4.48", "O1–H(l) 5.13"], "structure_Å": "O1 0.00 0.00 1.37; H2 -0.03 0.03 2.34; Mo(s) -0.34 -1.73 -0.01; Mo(s) -1.33 0.93 -0.04; Mo(s) 1.52 0.87 -0.02; H(l) -3.09 0.16 2.84; H(l) -1.56 -3.92 2.90; H(l) 3.40 -3.48 3.00"}, "notes": ["Some of the clean face's values are from a cell of another width."], "run_times": ["a search for a fragment's layers with the learned potential PET-MAD (226 atoms): 4,236 s on 16 vCPUs (AMD EPYC).", "anneals by molecular dynamics, and relaxations with a learned potential, and not DFT (142 atoms): 165 s on one shared H100.", "relaxations with a learned potential, and not DFT, 2 runs (142 to 144 atoms): 2 s each on one shared H100.", "rev-vdW-DF2 relaxation of a slab in our DFT code, 8 runs (142 to 144 atoms): 255 to 1,761 s each on 16 vCPUs (AMD EPYC, Intel Xeon).", "rev-vdW-DF2 single point on a slab in our DFT code, with a search for lower electronic states, 3 runs (142 to 144 atoms): 83 to 1,854 s each on 16 vCPUs (AMD EPYC, Intel Xeon).", "a search for a fragment's poses with the learned potential PET-MAD (102 atoms): 209 s on 16 vCPUs (Intel Xeon).", "a search for a fragment's poses among spectators with the learned potential PET-MAD (144 atoms): 954 s on 16 vCPUs (AMD EPYC).", "r²SCAN+rVV10 single point on a slab in our DFT code, with a search for lower electronic states, 2 runs (142 to 144 atoms): 296 to 498 s each on 16 vCPUs (AMD EPYC, Intel Xeon).", "optB88-vdW single point on a slab in our DFT code, with a search for lower electronic states, 2 runs (142 to 144 atoms): 107 to 111 s each on 16 vCPUs (AMD EPYC).", "RPBE single point on a slab in our DFT code, with a search for lower electronic states, 2 runs (142 to 144 atoms): 97 to 112 s each on 16 vCPUs (AMD EPYC).", "rev-vdW-DF2 force constants of an adsorbate by finite differences in our DFT code (144 atoms): 471 s on 16 vCPUs (AMD EPYC)."]}